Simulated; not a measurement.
{"material": "amorphous Zr₇₄B₁₇Si₉", "nominal_atomic_percent": {"B": 17.0, "Si": 9.0, "Zr": 74.0}, "how_its_cells_were_made": "The learned potential PET-MAD-S 1.6 cooled 6 melts of about 100 atoms (starting temperature 3800 to 4200 K) at 110 to 120 K/ps, with its pressure corrected to DFT's, to 45% of their starting temperature, and then to 300 K in a few ps. VASP, in r²SCAN at one k-point, without spin, then relaxed each glass's atoms and volume at 0 K. So fast a quench leaves more disorder than a real glass has, and the composition may really crystallise or unmix.", "cells": 6, "density": {"method": "The volume that VASP's r²SCAN gave after the learned potential's quench.", "known_error": "Against 31 measured amorphous metals it was 3% high on average, and its root-mean-square error in a change was 9%.", "g_per_cm3": 6.12}, "resistivity": {"method": "Calculated by the Kubo–Greenwood formula, in r²SCAN without spin, by our plane-wave PAW DFT code, at 500 eV on a shifted 3×3×3 mesh. The formula's delta function is broadened to a half-width of 0.1 eV at 1/e of its height. The cells' conductivities are averaged over the axes and then over the cells. The structure is VASP's relaxed one, with no thermal motion, so the temperature enters only by the Fermi function. Spin–orbit coupling, localisation beyond the cell, and a real sample's impurities, voids and surfaces are left out.", "known_error": "It narrowly missed our bar on 93 measured amorphous metals with under 40% of Mn, Fe and Co. It was about 10% low on average, and the root-mean-square error of the logarithm was 26% (32% among films), against 53% for one constant. By a split made afterwards, the 71 that are based on transition metals give 21% against 28%, with 83% of clearly different pairs in the right order, where our bar is 85%. All ten that measure over 300 µΩ cm came out at 0.4 to 0.7 of that. Only one of the 93 held nitrogen, and none was a boride or phosphide of an early transition metal.", "numerical_tests": "In tests on other cells, a 4×4×4 mesh moved seven resistivities by −2 to +7%. In PBEsol, 200 atoms moved three glasses' by about 1%, and raised a better conductor's by 19%. Our own sum on VASP's matrix elements agreed within 3% in three cells, in r²SCAN and PBEsol.", "cautions": ["Some of these results are doubtful; see the notes after them."], "at_300_k_microohm_cm": 189.0, "its_standard_error_over_the_cells": 3.0, "by_cell_microohm_cm": {"1": 189.0, "2": 181.0, "3": 198.0, "4": 194.0, "5": 186.0, "6": 187.0}, "at_other_broadenings_microohm_cm": {"0.05 eV": 199.0, "0.2 eV": 181.0, "0.4 eV": 174.0}, "notes_on_the_results": {"cautions": ["In cells 1, 4, 5 and 6, the program found no broadening at which the conductivity is level at 300 K.", "Among the checked alloys that were calculated at 100 to 200 µΩ cm, one constant did as well as this method (22%), so a small difference from another such alloy may not be real."]}}, "thermal_conductivity": {"method": "The electrons' part is from the same Kubo–Greenwood sums, in r²SCAN without spin, by our plane-wave PAW DFT code. The vibrations' part is by the harmonic theory of Allen and Feldman, in r²SCAN without spin, by our plane-wave PAW DFT code. That relaxed the atoms of cells 1 and 2 again, and found the force constants by perturbation theory, at 500 eV and Γ with the levels smeared by 0.2 eV. They were interpolated to 4×4×4 wavevectors, and the theory's delta function was given a standard deviation of 0.53 to 0.55 meV. The structure is frozen at every temperature. Anharmonicity and the long free paths of sound waves are left out.", "known_error": "It failed our check on 17 totals from laboratories, with a root-mean-square error of the logarithm of 44%, against 42% for a guess from one resistivity for all. Without one paper's three Fe–Sn films, whose values are indirect, those are 27 and 39%. By a split made afterwards, the seven non-magnetic ones, all bulk glasses of Zr or Pd, give 9 and 15%, but are too few to judge by. The electrons' part has the resistivity's error. In five non-magnetic glasses the vibrations' part was 0.4 to 0.8 of what the measured total leaves after the Wiedemann–Franz law. Only room temperature was compared.", "cautions": ["Some of these results are doubtful; see the notes after them."], "total_at_300_k_w_per_m_k": 4.47, "electrons_part_at_300_k_w_per_m_k": 3.92, "their_lorenz_number_v2_per_k2": 2.47e-08, "vibrations_part_at_300_k_w_per_m_k": 0.55, "total_by_temperature_w_per_m_k": {"100 K": 1.74, "150 K": 2.45, "200 K": 3.13, "250 K": 3.81, "300 K": 4.47, "400 K": 5.81, "500 K": 7.16, "600 K": 8.52}, "notes_on_the_results": {"cautions": ["In cell 1, some interpolated modes away from Γ are imaginary, and are left out."]}}, "thermopower": {"method": "The same Kubo–Greenwood sums, in r²SCAN without spin, by our plane-wave PAW DFT code.", "known_error": "It isn't converged in the mesh or the broadening, and halving or doubling that flipped its sign in about a third of 270 alloys. In three papers' nine glasses, eight of them based on Ca or Ga, its sign was right, and its root-mean-square error was 4 µV/K, against 6 for guessing zero. It didn't follow their changes with composition.", "at_300_k_microvolt_per_k": 1.2, "its_standard_error_over_the_cells": 0.7, "at_other_broadenings_microvolt_per_k": {"0.05 eV": 1.3, "0.2 eV": 1.2}}, "density_of_states": {"method": "Our sums over the same levels, in r²SCAN without spin, by our plane-wave PAW DFT code, each broadened by exp(−x²/s²) with s = 0.15 eV, and counting both spins.", "known_error": "It wasn't checked against measurements. A measured Sommerfeld coefficient is larger than the bare one, by the electrons' coupling to vibrations and spins.", "at_the_fermi_level_per_ev_and_atom": 0.84, "bare_sommerfeld_coefficient_mj_per_k2_and_mole_of_atoms": 2.0, "by_depth_below_the_fermi_level_per_ev_and_atom": {"0.5 eV": 1.01, "1 eV": 1.05, "1.5 eV": 0.99, "2 eV": 0.85, "2.5 eV": 0.69, "3 eV": 0.54, "3.5 eV": 0.47, "4 eV": 0.4, "4.5 eV": 0.2, "5 eV": 0.04, "5.5 eV": 0.1, "6 eV": 0.01, "6.5 eV": 0.11, "7 eV": 0.21, "7.5 eV": 0.08, "8 eV": 0.19}}, "thermodynamics": {"method": "Our harmonic sums over the modes of cells 1 and 2, in r²SCAN without spin, by our plane-wave PAW DFT code, at constant volume and with no part for electrons or spins.", "known_error": "They weren't checked against measurements. They leave out anharmonicity, expansion, the glass transition and the configurational entropy.", "heat_capacity_j_per_g_k": {"100 K": 0.199, "150 K": 0.252, "200 K": 0.282, "250 K": 0.301, "300 K": 0.313, "400 K": 0.326, "500 K": 0.333, "600 K": 0.337}, "vibrational_entropy_at_300_k_j_per_k_and_mole_of_atoms": 31.7, "zero_point_energy_mev_per_atom": 38.5}, "run_times": ["r²SCAN ground state and Kubo–Greenwood sums in our DFT code, 6 runs (97 to 103 atoms): 225 to 291 s each on 16 vCPUs (AMD EPYC).", "r²SCAN relaxation, perturbation theory and Allen–Feldman sums in our DFT code, 2 runs (97 to 103 atoms): 817 to 2,789 s each on 16 vCPUs (AMD EPYC)."]}